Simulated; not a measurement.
{"formula": "Cu2Nb8O21", "space_group": "C2/m", "property": "barrier to an ion's migration", "of": {"ion": "Cu", "charge": 1, "mechanism": "interstitial", "path": "the easiest"}, "method": {"name": "r²SCAN in a supercell, on paths from nudged elastic bands in the learned potential PET-MAD", "program": "The DFT code, with UPET 0.3.1 and ASE 3.30 for the paths", "known_error": "For insulators' own interstitials we have compared only four barriers with measurements, and plain r²SCAN was 0.2 to 0.4 eV too low for F in three fluorites, and 0.06 for Ag in AgBr."}, "notes": ["The barrier is the least energy, above the lowest form of one isolated interstitial, at which the hops that were found join into an endless path. The energy to make the interstitial, its binding to other defects, and zero-point motion are left out.", "The supercell has 93 atoms and repeats every 10.2 Å, with the crystal's lattice held. The interstitial is made by adding Cu⁺, against a uniform background charge, so no polaron goes with it.", "The potential's own figures, the hops' lengths and the size corrections come from structures that the learned potential PET-MAD relaxed and DFT didn't. The potential was trained on r²SCAN, and has no notion of charge.", "Each energy has its own size correction, for the strain between the defect and its periodic copies, which the potential finds in a cell of 279 atoms.", "The search follows a limited number of forms and hops, and can miss a lower path.", "Fixed settings of the search for hops, unless a run says otherwise: BFGS relaxes the defect's forms to 0.015 eV/Å or for 150 steps, whichever comes first. Each hop is first relaxed halfway along, in up to 5 of the roomiest ways past the atoms in between. Only hops that may bear on a barrier, and a few more, get a band, by one of those ways. Another way gets one only if its middle lies below that band's top, so a lower way can be missed. A band starts with 5 to 9 images between its ends, and has springs of 1 eV/Å² and the improved tangent. FIRE moves it to 0.3 eV/Å or for 25 steps, and then, with its top image climbing and looser limits for the others, to 0.04 eV/Å or for 80 steps. A band that passes a resting place is split there. A top image that hasn't settled is then moved on its own, by BFGS. A hop is given up if its ends relax to other places, if over 0.12 eV/Å is left on its top image, or if an atom jumps over 2.2 Å between images. In a larger cell BFGS relaxes each form and saddle to 0.01 eV/Å or for 110 steps, with a saddle kept from moving along its unstable mode, or along its band if none is found. It counts as lost there if its fastest atom's distance to one of its 4 nearest neighbours changes by over 0.3 Å. Any band still running 120 minutes into the search is stopped, and so is any relaxation at 180 minutes.", "Fixed settings of the denser bands in PET-MAD: up to 12 hops that still have no saddle, and may decide the easiest path or the barrier that was asked for, get such bands from two starts, and keep the lower. Those have 7 to 35 images between their ends, whatever number the run has set, and springs of 5 eV/Å². FIRE moves them whole for up to 250 steps, and only then do their top images climb, by BFGS. They are given up 220 minutes into the search, and in this potential the search's other two limits on time are 180 minutes longer than usual.", "Fixed settings of DFT's correction of a hop: it takes up to 10 quasi-Newton steps, which start from the potential's force constants and move no atom over 0.2 Å. They end once the next is predicted to change the energy by under 0.02 eV, or 0.06 after the last that is allowed, and that change is added. A saddle whose first forces reach 0.15 eV/Å (rms) is also tested by a step off it, if any step is left.", "The remaining notes are on the crystal's structure and ground state.", "r²SCAN binds monovalent Cu in oxides too weakly against divalent Cu and the metal, by about 0.1 eV for each Cu atom in our test against measurement. So it makes Cu₂O unstable against CuO and Cu, though the real one is stable.", "r²SCAN puts Cu's and Ag's filled d levels too high, so such a compound's gap is typically 0.8 to 1.5 eV too narrow, and can close."], "structure": {"cell": {"a": 10.575, "b": 6.433, "c": 10.192, "beta": 100.25}, "sites": [["Cu", "4g", 0, 0.2497, 0], ["Nb", "4i", 0.0015, 0, 0.6857], ["Nb", "4i", 0.2445, 0, 0.9353], ["Nb", "4i", 0.3008, 0, 0.2725], ["Nb", "4i", 0.3797, 0, 0.666], ["O", "2c", 0, 0, 0.5], ["O", "4i", 0.0508, 0, 0.8899], ["O", "4i", 0.2028, 0, 0.7248], ["O", "4i", 0.3368, 0, 0.4898], ["O", "4i", 0.4119, 0, 0.8909], ["O", "8j", 0.046, 0.3144, 0.688], ["O", "8j", 0.1579, 0.1838, 0.3129], ["O", "8j", 0.2297, 0.3197, 0.8927]], "relaxed_in": "r²SCAN", "starting_structure": "a measured one from the Crystallography Open Database"}, "values": {"barrier_eV": 0.18, "path_crosses_the_crystal": "along b", "hops_calculated_in_DFT": [{"between": "form A and form A", "length_Å": 1.28, "saddle_above_the_lowest_form_eV": 0.03}, {"between": "form A and form A", "length_Å": 2.62, "direction": "along b", "saddle_above_the_lowest_form_eV": 0.18}, {"between": "form A and form A", "length_Å": 3.41, "saddle_above_the_lowest_form_eV": 0.18}, {"between": "form A and form A", "length_Å": 3.81, "direction": "along b", "saddle_above_the_lowest_form_eV": 0.18}], "neighbours_of_the_moving_ion": {"at_the_limiting_saddle": "3 O at 1.88 to 2.07 Å, 2 more O at 2.44 Å and 3 Nb at 2.62 to 2.67 Å", "nearest_other_atom_there": "O at 3.04 Å", "nearest_O_there_had_they_not_moved": "1.72 to 2.05 Å"}, "size_correction_in_the_barrier_eV": -0.04, "by_the_learned_potential_alone": {"barrier_eV": 0.34, "energies_along_the_limiting_hop_without_size_correction_eV": [0.0, 0.11, 0.25, 0.38, 0.25, 0.11, 0.01], "limiting_hop_bows_by_Å": 0.3}}, "ground_state": {"method": "r²SCAN", "program": "dft", "energy_above_hull_meV_per_atom": 12, "magnetic_order": "none"}, "notes_on_the_results": {"notes": ["As the potential relaxes it, without DFT, the interstitial can rest in several forms. Form A is at (0.30, 0.30, 0.49), with 3 O at 1.96 to 2.12 Å, 3 more O at 2.31 to 2.58 Å and 5 Nb at 2.73 to 3.16 Å. Form B, which is 0.30 eV higher, is at (0.47, 0.21, 0.49), with 4 O at 1.95 to 2.09 Å, 1 more O at 2.36 Å and 5 Nb at 2.67 to 3.02 Å. Form C, which is 0.51 eV higher, is a pair of Cu atoms 2.25 Å apart, in place of one on a site of Cu.", "On the potential's interstitial and saddle, r²SCAN found forces of 0.13 eV/Å (rms). Relaxing them in r²SCAN moved atoms by up to 0.08 Å. That took 1 step for the interstitial and 1 step for the saddle.", "Of 28 candidate hops, the potential has a finished band for 22. The search dropped 3 of the 28 beforehand, for lying over about 5 eV halfway or for sliding to another resting place. With no correction for the cell's size, it has the limiting hop's top at 0.38 eV. The lowest hops that this calculation left to the potential are one from form A to form B, of 3.61 Å, with its top at 0.41 eV; one from form A to form A, of 4.92 Å along ⟨110⟩, at 0.41 eV by a path that bows 2.2 Å; one from form B to form B, of 3.73 Å, at 0.42 eV by a path that bows 2.2 Å. Those with no finished band include one from form B to form C, in which 2 atoms move, by 4.95 and 1.13 Å, whose roughly relaxed middle lies at 0.91 eV.", "By the potential alone, on structures that it relaxed and with its size corrections, joining hops into one network in the ab plane takes 0.05 eV more than its own easiest path.", "As the potential relaxes it, form B has equivalent places 0.6 Å apart, which the search counts as one. No saddle was sought for the step between them, so if a network in more directions needs that step, its barrier may be higher.", "No barrier is given for all three directions, since the search in the learned potential failed to reach the saddle of a hop that may decide the barrier, and a second search, in PET-OMat, gave no sound path either.", "In the supercell the potential has 0.38 eV for the saddle that limits its own easiest path, and on the same structures, with no atom moved, a second potential, PET-OMat, has 0.23 eV."]}, "run_times": {"this_property": ["The learned potential PET-MAD, relaxations and nudged elastic bands for an interstitial's hops, then single points of the smaller cell in PET-OMat (94 atoms, at least 22 paths, minima and saddles relaxed again with 280 atoms): 2.2 h on 16 vCPUs (Intel Xeon).", "The learned potential PET-MAD, finite-difference Hessian to precondition DFT's steps, 5 runs (94 atoms): 96 s to 2.0 min each on 4 vCPUs (Intel Xeon), summing to 8.7 min.", "r²SCAN single point, 2 runs (94 atoms, 1 k-point, charged cell): 39 to 43 s each on 4 vCPUs (AMD EPYC).", "r²SCAN single point, 9 runs (94 atoms, 1 k-point, charged cell): 24 to 39 s each on 4 vCPUs (AMD EPYC), summing to 4.8 min.", "Together these used 36 vCPU-hours."]}}